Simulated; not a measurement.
{"defect": "In in place of Hf", "place": "1.1 Å into the amorphous HfO₂ from interface 2, amorphous InGaZn₄O₇ over amorphous HfO₂", "stack": "amorphous HfO₂ on amorphous InGaZn₄O₇", "series": ["In on the Hf site of amorphous HfO₂ in a stack of amorphous HfO₂ on amorphous InGaZn₄O₇, by its depth at interface 2, amorphous InGaZn₄O₇ over amorphous HfO₂"], "model": "The clean cell has 263 atoms and is 11.0 × 11.0 Å in the plane. It repeats 14 Å of amorphous InGaZn₄O₇ and 12 Å of amorphous HfO₂, with no vacuum. The periodic stack has 14 Å of amorphous InGaZn₄O₇ and 12 Å of amorphous HfO₂, with two abrupt interfaces and no hydrogen. Both glasses were melted and quenched together, with walls to keep their cations from mixing, on the learned potential NEP89, and then annealed on the learned potential PET-MAD, while a restraint kept the layers from polarising along the normal. This one was chosen from 10 that r²SCAN relaxed, by their energies, gaps, built-in fields and odd coordinations. r²SCAN aged it by keeping whichever of 560 local disturbances lowered it, and relaxed its atoms and its period at a fixed area. It is one model of many possible local structures.", "method": "Plane-wave PAW DFT in our DFT code, with waves that fade out about a cutoff of 510 eV and end at 561, the one k-point (¼, ¼, ¼) and 0.01 eV of Gaussian smearing. The meta-GGA r²SCAN and the screened hybrid HSE06 each relaxed all the atoms, at a fixed lattice. The learned potential PET-MAD, which knows no charge, relaxed 44 starts near this site and proposed 11 forms. Rough neutral single points, and then the relaxed states' orbitals, suggested which charges could be stable with the Fermi level between about -0.2 and 4.1 eV on HSE06's scale below. No charge past ±4 was tried, nor past ±2 in a cell that differs from the clean one only by an O atom or an added H. r²SCAN relaxed the likeliest forms, and some that were built by rule, with the charge +1, 0 or −1. In each charge that it held, it also relaxed any new form among the lowest two that another learned potential found from those forms and 32 or more distortions. That search had two rounds, whose starts and forms are counted together, repeats included. The second had more and other distortions, and handed up to twice as many forms to r²SCAN. HSE06 relaxed the lowest of them and further starts, with the charge +1, 0 or −1. Each charge's lowest state was then solved again, in every functional, with a free spin and a search for lower electronic states. A charge counts only if it stays at the defect. Its periodic images are removed by this study's own solution of Komsa and Pasquarello's model, with a Gaussian charge and a fitted dipole between layers of calculated permittivity, lined up at the far atoms. As a check, HSE06 relaxed each state again in a cell of twice the area, without that search. A layer's band edges are calculated apart, in the same functional on a k-mesh, and lined up by the potential at its inner atoms. They are the bulk material's, and lack a thin layer's confinement, though a monolayer's are those of the lone sheet. A crystal's have r²SCAN's shift from spin–orbit coupling, which nothing else has, and a glass's lie in the tails of its bands. No energy has vibrations or temperature.", "known_errors": "Against 10 measured levels of dangling bonds at Si and SiC under SiO₂, HSE06 was 0.58 eV off on average (28% of the gap). That failed our check, as it did no better between like cases than predicting no change. On Si its +1/0 levels were on average 0.31 eV too low (28%), and its 0/−1 levels 0.13 eV too high (12%). On SiC those of a C adatom over a second-layer C, which may not be the measured centre, were 2.01 eV too high (62%). Against 46 measured levels of main-group defects in bulk crystals, placed in the middle of such stacks' channels, HSE06 gave a value for 43, and was 0.13 eV off on average (7% of the gap). That missed our marks, but beat predicting no change between like cases. Against 24 measured levels of transition metals placed likewise, HSE06 was 0.18 eV off on average (13% of the gap). That passed our check. Against 9 measured levels in insulators, which are less surely assigned, HSE06 gave a value for 7, and was 0.54 eV off on average (8% of the insulator's calculated gap), mostly too low. That missed our marks, but beat predicting no change between like cases. Against 36 measured valence offsets at insulators, HSE06 was 0.73 eV off on average (36% of their size), mostly too low. That missed our marks, but beat predicting no change between like cases. HSE06's isotropic hyperfine couplings were a median of 22% from 9 measured ones. That missed our marks, but beat predicting no change between like cases. A 4×4 k-mesh moved r²SCAN's formation energies of seven defects by up to 0.03 eV (about 1%) in a stack on Si that is 12 Å wide, and a Si vacancy's by 0.18 eV (about 5%) in one of 11 Å. The search for forms had one round unless the method says two, and it can miss a lower one, above all in a glass. After one round, a harder search put some charge over 0.1 eV lower in r²SCAN in 18 of 70 random defects, by 0.55 eV on average (19% of those formation energies) and up to 1.3. After two, a third round did so in 8 of 50 others, by 0.47 eV on average (23% of those formation energies) and up to 1.0. A state with fewer than two unpaired electrons had our DFT code's light search for lower electronic states, and its standard one lowered none of 180 such states. In 139 defects, VASP's r²SCAN levels on the same structures differed by 0.02 eV on average (0.8% of the first layer's HSE06 gap).", "notes": ["In HSE06's charge +1 the stack's own anions have bonded to each other (O188–O197), which takes two holes. A level that makes such a bond may be the stack's own, and the search reaches it beside only some defects.", "A cell of twice the area moves HSE06's energy of charge −1 by +0.29 eV, so the values aren't converged to better than that.", "The defect may have further levels in its own layer's wider gap, since a charge whose orbital lies in the bands of amorphous InGaZn₄O₇ can't be kept on it here."], "conventions": "Edges, levels and orbitals count from each functional's own valence edge of amorphous InGaZn₄O₇, where that layer comes nearest to the defect. A formation energy has the Fermi level there, and exchanges atoms with tetragonal In and hcp Hf. A solid element has its r²SCAN structure, a dense k-mesh, and no spin unless it's Cr, Mn, Fe, Co or Ni. A hybrid's energy for a metal is a doubtful zero, as the program often warned there of an unstable state, and its search lowered Co and Ni by 0.1 to 0.3 eV an atom. Atoms keep their numbers in the clean stack. The near atoms' places count from the defect's centre, with z across the layers. Each is at its periodic image nearest that, so a bond may cross the cell's edge. An IAO charge is an atom's charge in our DFT code's intrinsic atomic orbitals. A distortion includes any shift of whole layers against each other, which so small a cell can exaggerate.", "the_site_in_the_clean_stack_in_HSE06": {"atoms": [{"atom": "Hf180", "bonds_angstrom": ["O 1.963", "O 1.995", "O 2.108", "O 2.134", "O 2.160", "O 2.167"], "iao_charge": 1.44}]}, "band_edges_eV": {"HSE06": {"amorphous InGaZn₄O₇": {"valence": 0.0, "conduction": 2.47}, "amorphous HfO₂": {"valence": 0.01, "conduction": 5.57}}, "HISS": {"amorphous InGaZn₄O₇": {"valence": 0.0, "conduction": 3.4}, "amorphous HfO₂": {"valence": -0.02, "conduction": 6.34}}, "TASK": {"amorphous InGaZn₄O₇": {"valence": 0.0, "conduction": 2.25}, "amorphous HfO₂": {"valence": -0.17, "conduction": 5.15}}, "r²SCAN": {"amorphous InGaZn₄O₇": {"valence": 0.0, "conduction": 1.32}, "amorphous HfO₂": {"valence": -0.1, "conduction": 4.34}}}, "lowest held charges as the Fermi level rises through the gap of amorphous InGaZn₄O₇": {"HSE06": ["+1", "−1"], "HISS": ["+1", "−1"], "TASK": ["+1", "−1"], "r²SCAN": ["+1", "−1"]}, "charge_transition_levels": [{"charges": "+1/0", "eV": {"HSE06": 1.69, "HISS": 2.14, "TASK": 0.55, "r²SCAN": 0.55}, "against amorphous InGaZn₄O₇": {"in the gap": ["HSE06", "HISS", "TASK", "r²SCAN"]}, "in_HSE06": {"both_charges_can_be_the_lowest": false, "mass_weighted_distortion_angstrom_root_u": 5.6, "note": "The two charges differ in their bonds, so the distortion and any relaxation energy include that rebonding, which may have a barrier.", "from the edges of amorphous InGaZn₄O₇, eV": {"over_valence": 1.69, "under_conduction": 0.78}, "from the edges of amorphous HfO₂, eV": {"over_valence": 1.68, "under_conduction": 3.88}, "eV in a cell of twice the area": 1.68}}, {"charges": "+1/−1", "eV": {"HSE06": 1.42, "HISS": 1.82, "TASK": 0.5, "r²SCAN": 0.51}, "against amorphous InGaZn₄O₇": {"in the gap": ["HSE06", "HISS", "TASK", "r²SCAN"]}, "in_HSE06": {"both_charges_can_be_the_lowest": true, "mass_weighted_distortion_angstrom_root_u": 21.7, "note": "The two charges differ in their bonds, so the distortion and any relaxation energy include that rebonding, which may have a barrier.", "from the edges of amorphous InGaZn₄O₇, eV": {"over_valence": 1.42, "under_conduction": 1.05}, "from the edges of amorphous HfO₂, eV": {"over_valence": 1.41, "under_conduction": 4.15}, "eV in a cell of twice the area": 1.56}}, {"charges": "0/−1", "eV": {"HSE06": 1.15, "HISS": 1.51, "TASK": 0.44, "r²SCAN": 0.47}, "against amorphous InGaZn₄O₇": {"in the gap": ["HSE06", "HISS", "TASK", "r²SCAN"]}, "in_HSE06": {"both_charges_can_be_the_lowest": false, "mass_weighted_distortion_angstrom_root_u": 20.7, "note": "The two charges differ in their bonds, so the distortion and any relaxation energy include that rebonding, which may have a barrier.", "from the edges of amorphous InGaZn₄O₇, eV": {"over_valence": 1.15, "under_conduction": 1.33}, "from the edges of amorphous HfO₂, eV": {"over_valence": 1.13, "under_conduction": 4.42}, "at the fixed atoms of charge 0": {"vertical_level_eV": 2.7, "relaxation_energy_eV": 1.55}, "eV in a cell of twice the area": 1.44}}], "U = E(q+1) + E(q−1) − 2E(q), in eV, by q": {"0": {"HSE06": -0.54, "HISS": -0.63, "TASK": -0.11, "r²SCAN": -0.08}}, "charge_states": [{"charge": "+1", "formation_energy_eV": {"HSE06": 6.02, "HISS": 5.91, "r²SCAN": 6.83}, "in_HSE06": {"net_spin_moment_mu_B": 0, "atoms": [{"atom": "In264", "bonds_angstrom": {"O141": 2.025, "O253": 2.143, "O259": 2.182, "O88": 2.182, "O188": 2.205, "O119": 2.242}, "iao_charge": 1.11}, {"atom": "In18", "bonds_angstrom": {"O126": 2.048, "O263": 2.085, "O257": 2.11, "O252": 2.153}, "bond_angles_degrees": [88.0, 89.9, 92.8, 116.0, 126.7, 145.0], "iao_charge": 1.09, "iao_charge_in_the_clean_stack": 1.07}, {"atom": "O197", "bonds_angstrom": {"O188": 1.458, "Zn58": 2.086, "Zn51": 2.203}, "bond_angles_degrees": [88.6, 106.9, 124.9], "iao_charge": -0.63, "iao_charge_in_the_clean_stack": -1.1}, {"atom": "Zn42", "bonds_angstrom": {"O198": 1.878, "O259": 1.943, "O193": 2.056}, "bond_angles_degrees": [88.2, 126.6, 144.9], "iao_charge": 1.46, "iao_charge_in_the_clean_stack": 1.48}, {"atom": "O188", "bonds_angstrom": {"O197": 1.458, "Hf148": 2.144, "In264": 2.205}, "bond_angles_degrees": [78.6, 114.8, 124.6], "iao_charge": -0.48, "iao_charge_in_the_clean_stack": -0.91}], "new_bonds_angstrom": {"Zn51–O93": 2.19, "O88–In264": 2.18, "O119–In264": 2.24, "O141–In264": 2.02, "O188–O197": 1.46, "O188–In264": 2.2, "O253–In264": 2.14, "O259–In264": 2.18}, "broken_bonds_angstrom": {"In18–O197": 2.71, "Zn42–O188": 2.46}, "largest_move_of_a_host_atom_angstrom": {"within 5 Å": 0.75, "beyond": 0.21}, "included_correction_for_periodic_images_eV": 0.0, "near_atoms_angstrom": {"In264": [0.02, -0.01, 0.01], "O141": [1.78, -0.99, -0.21], "O253": [-1.59, 1.4, -0.16], "O88": [-1.54, -1.4, -0.61], "O259": [-1.05, -0.55, 1.83], "O188": [0.83, 1.52, 1.38], "O119": [-0.4, 0.09, -2.19], "O214": [2.21, 1.9, -1.02], "Hf152": [-2.37, 0.6, -1.93], "Zn42": [-1.27, 1.21, 2.63], "O197": [2.19, 1.53, 1.91], "Zn61": [0.39, -1.08, 3.11], "Hf155": [-2.88, -1.39, 0.94], "Zn57": [1.95, -2.7, 0.78], "Hf171": [-0.96, -2.33, -2.33], "Hf160": [3.19, 0.0, -1.37], "O227": [1.83, -1.21, -2.83], "O90": [2.12, -1.63, 2.47], "Hf148": [1.65, 3.25, 0.42], "Zn58": [3.35, -0.17, 2.22], "O193": [0.15, 0.69, 4.02], "O198": [-2.09, 2.89, 2.44], "Zn51": [1.37, 2.12, 3.86], "O263": [3.42, 4.17, 0.81], "In18": [3.87, 3.48, 2.73], "O252": [3.05, 2.84, 4.61], "O257": [-5.41, 2.45, 2.07], "O126": [3.8, 5.41, 3.43]}}, "change of HSE06's formation energy in a cell of twice the area, eV": 0.0, "higher_forms_without_the_electronic_search": {"r²SCAN": [{"eV_higher": 0.29, "net_spin_moment_mu_B": 0, "new_bonds_angstrom": {"Zn42–O253": 2.16, "Zn51–O93": 2.29, "O88–In264": 2.22, "O119–In264": 2.2, "O141–In264": 2.03, "O188–O193": 1.49, "O188–In264": 2.21, "O253–In264": 2.21, "O259–In264": 2.23}, "broken_bonds_angstrom": {"Ga3–O193": 3.58, "Zn42–O193": 2.42}}, {"eV_higher": 0.36, "net_spin_moment_mu_B": 0, "new_bonds_angstrom": {"O88–In264": 2.18, "O119–In264": 2.26, "O141–In264": 2.03, "O188–O214": 1.48, "O188–In264": 2.18, "O253–In264": 2.16, "O259–In264": 2.14}, "broken_bonds_angstrom": {"Zn42–O188": 4.18}}, {"eV_higher": 1.13, "net_spin_moment_mu_B": 0, "new_bonds_angstrom": {"Zn42–O244": 2.05, "Zn42–O253": 2.14, "Zn61–O188": 2.29, "O88–In264": 2.24, "O119–In264": 2.15, "O141–In264": 2.06, "Hf179–O198": 2.63, "O188–O259": 1.54, "O188–In264": 2.1, "O214–In264": 2.35, "O253–In264": 2.23}, "broken_bonds_angstrom": {"Zn42–O188": 2.39, "Zn42–O193": 4.05, "Hf148–O188": 3.23}}]}}, {"charge": "0", "formation_energy_eV": {"HSE06": 7.71, "HISS": 8.05, "r²SCAN": 7.38}, "in_HSE06": {"net_spin_moment_mu_B": 1, "atoms": [{"atom": "In264", "bonds_angstrom": {"O141": 2.03, "O188": 2.13, "O88": 2.18, "O253": 2.187, "O259": 2.201, "O119": 2.227}, "iao_charge": 1.11}, {"atom": "O188", "bonds_angstrom": {"Hf148": 2.112, "In264": 2.13, "Zn42": 2.153}, "bond_angles_degrees": [91.4, 118.1, 140.6], "iao_charge": -0.65, "iao_charge_in_the_clean_stack": -0.91}, {"atom": "O197", "bonds_angstrom": {"Zn58": 1.982, "Zn51": 2.063, "In18": 2.173, "Hf148": 2.268}, "bond_angles_degrees": [87.8, 91.0, 100.8, 104.5, 115.3, 143.7], "iao_charge": -0.98, "iao_charge_in_the_clean_stack": -1.1}], "new_bonds_angstrom": {"O88–In264": 2.18, "O119–In264": 2.23, "O141–In264": 2.03, "O188–In264": 2.13, "O253–In264": 2.19, "O259–In264": 2.2}, "largest_move_of_a_host_atom_angstrom": {"within 5 Å": 0.21, "beyond": 0.12}, "hirshfeld_spins": {"O188": 0.63, "O197": 0.26}, "hyperfine_couplings_MHz": [{"atom": "O188", "isotope": "O-17", "isotropic": -64.0, "principal_values": [-279.4, 42.5, 44.9]}, {"atom": "O197", "isotope": "O-17", "isotropic": -68.9, "principal_values": [-160.3, -23.6, -22.9]}, {"atom": "In264", "isotope": "In-115", "isotropic": -116.2, "principal_values": [-117.5, -116.1, -115.1]}, {"atom": "In18", "isotope": "In-115", "isotropic": -30.4, "principal_values": [-39.2, -38.0, -13.9]}], "localised_orbitals": [{"eV": 2.42, "spin": "down", "filling": 0.0, "share_on_the_near_atoms": 0.64, "largest_shares": {"O188": 0.56, "O197": 0.22}}], "included_correction_for_periodic_images_eV": 0.0, "near_atoms_angstrom": {"In264": [0.0, 0.0, 0.0], "O141": [1.75, -1.0, -0.22], "O188": [0.52, 1.61, 1.3], "O88": [-1.55, -1.41, -0.61], "O253": [-1.7, 1.37, -0.14], "O259": [-1.06, -0.59, 1.84], "O119": [-0.41, 0.12, -2.19], "O214": [2.2, 1.88, -0.99], "Zn42": [-1.2, 1.24, 2.54], "Hf152": [-2.39, 0.61, -1.94], "Zn61": [0.42, -1.08, 3.09], "Hf155": [-2.87, -1.42, 0.95], "Zn57": [1.97, -2.68, 0.79], "Hf171": [-0.96, -2.33, -2.33], "Hf160": [3.18, 0.0, -1.36], "O227": [1.81, -1.2, -2.85], "O90": [2.18, -1.55, 2.45], "Hf148": [1.65, 3.2, 0.5], "O197": [2.64, 1.81, 1.98], "Zn58": [3.36, -0.03, 2.21], "Zn51": [1.47, 2.12, 3.65], "In18": [3.93, 3.41, 2.69]}}, "change of HSE06's formation energy in a cell of twice the area, eV": 0.0, "higher_forms_without_the_electronic_search": {"HSE06": [{"eV_higher": 0.11, "net_spin_moment_mu_B": 1, "new_bonds_angstrom": {"Zn38–O209": 2.29, "O88–In264": 2.18, "O119–In264": 2.11, "O141–Hf177": 2.73, "O141–In264": 2.05, "Hf155–O253": 2.63, "Hf171–O227": 2.37, "Hf179–O188": 2.36, "Hf179–O198": 2.29, "Hf183–O253": 2.24, "O188–In264": 2.05, "O259–In264": 2.16}, "broken_bonds_angstrom": {"O119–Hf171": 3.34, "O135–Hf146": 2.95, "Hf146–O212": 2.83, "Hf147–O229": 2.89, "Hf160–O227": 3.43, "Hf164–O233": 2.86, "Hf181–O251": 2.96}}], "r²SCAN": [{"eV_higher": 0.15, "net_spin_moment_mu_B": 1, "new_bonds_angstrom": {"Zn38–O209": 2.27, "O88–In264": 2.19, "O119–In264": 2.12, "O141–Hf177": 2.71, "O141–In264": 2.06, "Hf155–O253": 2.63, "Hf171–O227": 2.38, "Hf179–O188": 2.36, "Hf179–O198": 2.31, "Hf183–O253": 2.25, "O188–In264": 2.06, "O259–In264": 2.17}, "broken_bonds_angstrom": {"Ga3–O67": 2.79, "O119–Hf171": 3.35, "O135–Hf146": 2.85, "Hf147–O229": 2.87, "Hf160–O227": 3.4, "Hf181–O251": 2.91}}]}}, {"charge": "−1", "formation_energy_eV": {"HSE06": 8.85, "HISS": 9.56, "r²SCAN": 7.85}, "in_HSE06": {"net_spin_moment_mu_B": 0, "atoms": [{"atom": "In264", "bonds_angstrom": {"O141": 2.03, "O188": 2.067, "O119": 2.115, "O88": 2.174, "O259": 2.183}, "iao_charge": 1.11}, {"atom": "O70", "bonds_angstrom": {"Hf177": 2.018, "Hf151": 2.162, "Hf157": 2.326}, "bond_angles_degrees": [103.9, 105.9, 140.0], "iao_charge": -0.81, "iao_charge_in_the_clean_stack": -0.83}, {"atom": "Hf153", "bonds_angstrom": {"O115": 2.006, "O194": 2.027, "O184": 2.041, "O69": 2.051, "O200": 2.205, "O224": 2.273}, "iao_charge": 1.52, "iao_charge_in_the_clean_stack": 1.52}, {"atom": "O72", "bonds_angstrom": {"Hf181": 2.044, "Hf164": 2.085, "Hf146": 2.114}, "bond_angles_degrees": [113.0, 116.2, 119.0], "iao_charge": -0.77, "iao_charge_in_the_clean_stack": -0.75}, {"atom": "Hf178", "bonds_angstrom": {"O229": 2.054, "O205": 2.054, "O258": 2.057, "O224": 2.103, "O194": 2.141, "O94": 2.252, "O237": 2.533}, "iao_charge": 1.52, "iao_charge_in_the_clean_stack": 1.52}, {"atom": "O75", "bonds_angstrom": {"Hf171": 2.018, "Hf163": 2.042, "Hf159": 2.078}, "bond_angles_degrees": [111.5, 115.2, 119.9], "iao_charge": -0.74, "iao_charge_in_the_clean_stack": -0.8}, {"atom": "Hf165", "bonds_angstrom": {"O227": 2.004, "O119": 2.036, "O112": 2.051, "O96": 2.079, "O114": 2.183, "O82": 2.209}, "iao_charge": 1.55, "iao_charge_in_the_clean_stack": 1.54}, {"atom": "O119", "bonds_angstrom": {"Hf152": 1.991, "Hf165": 2.036, "In264": 2.115}, "bond_angles_degrees": [101.2, 118.5, 125.4], "iao_charge": -0.76, "iao_charge_in_the_clean_stack": -0.77}], "new_bonds_angstrom": {"Zn38–O209": 2.23, "O88–In264": 2.17, "O119–In264": 2.11, "O141–In264": 2.03, "Hf155–O253": 2.66, "Hf171–O227": 2.31, "Hf179–O188": 2.35, "Hf179–O198": 2.29, "Hf183–O253": 2.23, "O188–In264": 2.07, "O259–In264": 2.18}, "broken_bonds_angstrom": {"O70–Hf153": 2.86, "O72–Hf178": 2.84, "O75–Hf165": 3.04, "O119–Hf171": 3.32, "O135–Hf146": 2.99, "Hf146–O212": 2.84, "Hf147–O229": 2.95, "Hf160–O227": 3.33, "Hf164–O233": 2.88, "Hf181–O251": 3.02}, "largest_move_of_a_host_atom_angstrom": {"within 5 Å": 1.0, "beyond": 0.64}, "included_correction_for_periodic_images_eV": 0.01, "near_atoms_angstrom": {"In264": [0.19, 0.06, -0.24], "O259": [-0.85, -0.54, 1.58], "O188": [-0.07, 1.97, 0.5], "O88": [-1.42, -1.26, -0.85], "O141": [2.0, -0.87, -0.28], "O119": [-0.45, 0.8, -2.12], "O253": [-2.51, 1.19, -0.02], "Zn42": [-1.15, 1.31, 2.2], "Hf155": [-2.75, -1.32, 0.82], "Hf152": [-2.42, 0.54, -1.98], "Zn61": [0.43, -1.06, 2.96], "O227": [1.05, -1.32, -2.78], "O214": [2.39, 2.0, -0.97], "Zn57": [2.09, -2.55, 0.82], "Hf171": [-0.92, -2.48, -2.43], "O90": [2.25, -1.44, 2.45], "Hf160": [3.5, 0.25, -1.16], "Hf165": [0.69, 0.39, -3.76], "O114": [2.78, 0.68, -3.21], "O237": [-2.65, 2.64, -2.26], "O112": [0.93, 2.42, -3.64], "Hf177": [2.52, -2.83, -2.44], "O75": [-0.59, -2.3, -4.42], "O229": [-1.27, 4.65, -1.52], "O82": [-1.19, 0.47, -4.91], "O94": [-2.14, -4.07, -2.49], "O96": [1.66, 0.32, -5.59], "O258": [-1.48, 3.35, -4.6], "Hf181": [-2.78, 1.87, -4.93], "O69": [-4.64, -3.14, -2.28], "Hf159": [-2.14, -1.43, -5.5], "Hf146": [-4.81, 3.09, -2.31], "Hf178": [-2.15, 4.86, -3.36], "O70": [3.63, -4.48, -2.75], "O200": [-3.94, -2.47, -4.77], "Hf163": [0.28, -3.83, -5.45], "Hf151": [3.75, -5.49, -0.84], "O205": [-0.47, -5.32, -4.22], "O72": [-4.23, 3.19, -4.34], "O224": [-4.02, 5.14, -2.44], "Hf153": [-4.77, -4.33, -3.94], "O115": [4.76, -3.41, -4.95], "Hf157": [3.3, -4.96, -5.0], "O194": [-3.19, -5.12, -4.93], "O184": [5.06, 5.1, -4.52], "Hf164": [5.31, 3.51, -5.8]}}, "change of HSE06's formation energy in a cell of twice the area, eV": 0.29, "higher_forms_without_the_electronic_search": {"HSE06": [{"eV_higher": 0.09, "net_spin_moment_mu_B": 0, "new_bonds_angstrom": {"O88–In264": 2.19, "O119–In264": 2.2, "O141–In264": 2.06, "O188–In264": 2.03, "O253–In264": 2.29, "O259–In264": 2.23}}], "r²SCAN": [{"eV_higher": 0.04, "net_spin_moment_mu_B": 0, "new_bonds_angstrom": {"O88–In264": 2.2, "O119–In264": 2.21, "O141–In264": 2.07, "O188–In264": 2.04, "O253–In264": 2.28, "O259–In264": 2.24}, "broken_bonds_angstrom": {"Ga3–O67": 2.62}}]}}], "to_add_to_HSE06's_formation_energies_eV": {"with Hf from amorphous HfO₂ that is in equilibrium with the element O": -10.39}, "agreement_of_the_functionals": {"formation_energies_of_one_sign": "3 of 3"}, "run_times": ["r²SCAN relaxation in our DFT code, 15 runs (263 atoms): 108 to 1,365 s each on 16 vCPUs (AMD EPYC, AMD EPYC 9755, Intel Xeon, Intel Xeon 6975P-C, Intel Xeon Platinum 8488C).", "search of the defect's forms with the learned potential PET-MAD, 2 runs (263 atoms): 206 to 236 s each on 16 vCPUs (AMD EPYC).", "r²SCAN single point with a search for lower states in our DFT code, 4 runs (263 atoms): 173 to 367 s each on 32 vCPUs (AMD EPYC, Intel Xeon).", "r²SCAN rough single points on the proposed forms in our DFT code, 3 runs (263 atoms): 70 to 668 s each on 16 vCPUs (AMD EPYC, Intel Xeon, Intel Xeon 6975P-C).", "relaxations with a learned potential, and not DFT, 6 runs (263 atoms): 8 to 15 s each on one shared H100.", "HSE06 relaxation in our DFT code, 2 runs (263 to 526 atoms): 42 to 44 s each on one H200.", "HSE06 single point with a search for lower states in our DFT code, 5 runs (263 atoms): 1,211 to 4,288 s each on 32 vCPUs (AMD EPYC, Intel Xeon).", "HSE06 relaxation in our DFT code, 5 runs (263 atoms): 517 to 1,166 s each on 32 vCPUs (AMD EPYC, Intel Xeon).", "HISS single point with a search for lower states in our DFT code, 4 runs (263 atoms): 1,421 to 1,617 s each on 32 vCPUs (AMD EPYC).", "TASK single point with a search for lower states in our DFT code, 4 runs (263 atoms): 174 to 447 s each on 32 vCPUs (AMD EPYC, Intel Xeon).", "HSE06 relaxation in our DFT code, 3 runs (526 atoms): 82 to 194 s each on one H100."]}